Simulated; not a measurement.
{"formula": "Mg4Ag5", "space_group": "P6_3/mcm", "property": "electric field gradients and quadrupole couplings", "method": {"name": "r²SCAN", "program": "dft", "known_error": "In our tests on 74 crystals, 83 quadrupole couplings of various elements lay typically 10% from the measured ones, and within 25% four times in five, though small ones can be far off."}, "notes": ["The gradients are for atoms at rest. Vzz is the tensor's principal value of largest size. A coupling is the size of eQVzz/h, for the isotope's tabulated quadrupole moment Q (Stone, IAEA, INDC(NDS)-0833, 2021). A site's number counts its element's sites in the structure's order."], "caution": "Some of these results are doubtful; see the notes after them.", "values": {"sites": {"Mg1": {"Vzz_1e21_V_per_m2": -0.48, "asymmetry": 0.0, "Vzz_axis": "along c (towards a neighbouring Mg)", "isotope": "25Mg", "quadrupole_coupling_size_MHz": 2.3, "highest_NQR_line_MHz": 0.69}, "Mg2": {"Vzz_1e21_V_per_m2": 0.52, "asymmetry": 0.1, "Vzz_axis": "along c (towards a neighbouring Ag)", "isotope": "25Mg", "quadrupole_coupling_size_MHz": 2.52, "highest_NQR_line_MHz": 0.754}, "Ag1": {"Vzz_1e21_V_per_m2": -5.33, "asymmetry": 0.0}, "Ag2": {"Vzz_1e21_V_per_m2": null}}}, "structure": {"cell": {"a": 8.135, "c": 5.702}, "sites": [["Mg", "2b", 0, 0, 0], ["Mg", "6g", 0.3573, 0, 0.25], ["Ag", "4d", "1/3", "2/3", 0], ["Ag", "6g", 0.6875, 0, 0.25]], "relaxed_in": "r²SCAN", "starting_structure": "a calculated one from the Alexandria database"}, "ground_state": {"method": "r²SCAN", "program": "dft", "energy_above_hull_meV_per_atom": 60, "magnetic_order": "none"}, "notes_on_the_results": {"notes": ["In 10²¹ V/m², Vzz comes out as +1.73 (asymmetry 0.25) at Ag2. That isn't given as a value, since it changes much with the k-points.", "At Mg1, a coarser mesh of k-points changes the gradient by 6%.", "At Mg2, a coarser mesh of k-points changes the gradient by 13%.", "At Ag1, a coarser mesh of k-points may change the gradient by up to a quarter, or by 0.04 × 10²¹ V/m² where it is small."]}, "run_times": {"this_property": ["r²SCAN single point with electric field gradients (18 atoms, 704 k-points): 27 s on 16 vCPUs (Intel Xeon).", "r²SCAN single point with electric field gradients (18 atoms, 324 k-points): 38 s on 4 vCPUs (Intel Xeon).", "Together these used 9.7 vCPU-minutes."]}}